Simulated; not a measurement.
{"formula": "CaHf(AsO4)2", "space_group": "I-4m2", "property": "relaxed structure and formation energy", "method": {"name": "r²SCAN", "program": "dft", "known_error": "On oxides and halides in our tests, it missed measured formation enthalpies by 0.07 eV per atom and volumes by 1% on average. Its competing phases and elements may have used any of our builds. Put on one zero, their energies agreed within 0.13 meV per atom in nine of ten, but about one magnetic run in fifty ended in another state."}, "notes": ["A learned potential took the relaxation's first steps, and DFT finished it. No distortion of lower symmetry was looked for, except any that an order of spins or orbitals brings, so the crystal may be unstable against one.", "The values with spin–orbit coupling rest on a further run, with no atom moved. All the others leave it out.", "The hull is built from a list of measured and predicted phases of these elements, in the same method. Most of those were relaxed by a learned potential and then loosely by DFT, which in a few left the potential's cell as it was.", "In our tests the cohesive energies of 22 transition metals missed by 0.4 eV per atom on average, and a compound carries its elements' errors in proportion.", "A label such as As1 counts that element's sites, in the structure's order.", "The formation energy is relative to fcc Ca, hcp Hf, black As (not its usual form) and O₂ molecules.", "Our list of phases has no other structure of this formula, so none was compared.", "The gap in r²SCAN is typically 20 to 30% too narrow, by our tests."], "values": {"formation_energy_eV_per_atom": -2.383, "energy_above_hull_meV_per_atom": 19, "cohesive_energy_eV_per_atom": 5.46, "band_gap_eV": 4.44, "gap_is_direct": true, "least_direct_gap_eV": 4.44, "density_g_per_cm3": 5.61, "volume_Å3_per_atom": 12.24, "magnetic_order": "none", "formation_energy_with_spin_orbit_eV_per_atom": -2.38, "band_gap_with_spin_orbit_eV": 4.44, "least_direct_gap_with_spin_orbit_eV": 4.44, "dimensions_of_bonding": 3, "is_polar": false, "nearest_neighbours_Å": {"As–O": 1.68, "Hf–O": 2.18, "Ca–O": 2.27}, "neighbours": {"Ca": "8 O (4 at 2.27 and 4 at 2.43 Å)", "Hf": "8 O (4 at 2.18 and 4 at 2.26 Å) [distorted HfO₈ triangular dodecahedron]", "As1": "4 O at 1.69 Å [AsO₄ tetrahedron, angles 104 to 112°]", "As2": "4 O at 1.68 Å [AsO₄ tetrahedron, angles 93 to 118°]", "O1": "1 As at 1.69 Å, 1 Hf at 2.18 Å and 1 Ca at 2.43 Å", "O2": "1 As at 1.68 Å, 1 Hf at 2.26 Å and 1 Ca at 2.27 Å"}, "shortest_distances_of_other_pairs_Å": {"Ca–Hf": 3.78}, "lowest_mixture_of_other_formulas": [{"formula": "CaAs2O6", "space_group": "P-31m", "share_of_atoms": 0.75, "formation_energy_eV_per_atom": -1.935, "structure_is_from": "the Materials Project"}, {"formula": "HfO2", "space_group": "P2_1/c", "share_of_atoms": 0.25, "formation_energy_eV_per_atom": -3.802, "structure_is_from": "the Materials Project"}], "energy_above_that_mixture_meV_per_atom": 19}, "structure": {"cell": {"a": 6.919, "c": 6.136}, "sites": [["Ca", "2a", 0, 0, 0], ["Hf", "2c", 0, 0.5, 0.25], ["As", "2b", 0, 0, 0.5], ["As", "2d", 0, 0.5, 0.75], ["O", "8i", 0.1926, 0, 0.6694], ["O", "8i", 0.3236, 0, 0.0608]], "relaxed_in": "r²SCAN", "before_relaxation": {"source": "a calculated one from the Alexandria database", "space_group": "I-4m2", "cell": {"a": 7.008, "c": 6.2}, "sites": [["Ca", "2a", 0, 0, 0], ["Hf", "2c", 0, 0.5, 0.25], ["As", "2b", 0, 0, 0.5], ["As", "2d", 0, 0.5, 0.75], ["O", "8i", 0.1931, 0, 0.6719], ["O", "8i", 0.3241, 0, 0.0571]]}}, "notes_on_the_results": {"notes": ["Through its 8 O, Ca shares edges with 4 Hf and 2 As, and corners with 4 As. Through its 8 O, Hf shares edges with 4 Ca and 2 As, and corners with 4 As. Through its 4 O, As1 shares edges with 2 Ca, and corners with 4 Hf. Through its 4 O, As2 shares edges with 2 Hf, and corners with 4 Ca.", "No moments survive from a start with parallel spins.", "The band gap is direct, at Γ. The valence bands are as high at a point near k = (0, 0, 0.23), to within 0.01 eV. Here k is in the reciprocal axes of the conventional cell."]}, "run_times": {"relaxation_and_ground_state": ["The learned potential PET-MAD, first guess at the structure, which DFT may not use (12 atoms): 15 s on 4 vCPUs (AMD EPYC).", "r²SCAN single point, 3 runs (12 atoms): from 5 s (45 k-points) to 10 s (256 k-points) on 4 vCPUs (AMD EPYC), summing to 25 s.", "r²SCAN relaxation (12 atoms, 4×4×4 k-mesh, 5 steps): 8 s on 4 vCPUs (AMD EPYC).", "r²SCAN single point with band energies, 2 runs (12 atoms, 4×4×4 k-mesh): 8 s (bands at 9 k-points) and 16 s (bands at 61 k-points) on 4 vCPUs (AMD EPYC).", "r²SCAN+SOC single point with band energies (12 atoms, 45 k-points, bands at 9 k-points): 18 s on 4 vCPUs (AMD EPYC).", "Together these used 6.0 vCPU-minutes."]}}